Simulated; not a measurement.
{"formula": "Y2ScRu", "space_group": "Pnma", "property": "electric field gradients and quadrupole couplings", "method": {"name": "r²SCAN", "program": "dft", "known_error": "In our tests on 74 crystals, 83 quadrupole couplings of various elements lay typically 10% from the measured ones, and within 25% four times in five, though small ones can be far off."}, "notes": ["The gradients are for atoms at rest. Vzz is the tensor's principal value of largest size. A coupling is the size of eQVzz/h, for the isotope's tabulated quadrupole moment Q (Stone, IAEA, INDC(NDS)-0833, 2021)."], "caution": "Some of these results are doubtful; see the notes after them.", "values": {"sites": {"Y": {"Vzz_1e21_V_per_m2": -5.42, "asymmetry": 0.9}, "Sc": {"Vzz_1e21_V_per_m2": -2.96, "asymmetry": 0.01, "Vzz_axis": "at 17° to its shortest bond (to Ru)", "isotope": "45Sc", "quadrupole_coupling_size_MHz": 15.7, "highest_NQR_line_MHz": 3.37}, "Ru": {"Vzz_1e21_V_per_m2": 5.31, "asymmetry": 0.88, "isotope": "101Ru", "quadrupole_coupling_size_MHz": 59.1, "highest_NQR_line_MHz": 15.9}}}, "structure": {"cell": {"a": 7.099, "b": 9.05, "c": 6.243}, "sites": [["Y", "8d", 0.1786, 0.0636, 0.1755], ["Sc", "4c", 0.0493, 0.25, 0.6372], ["Ru", "4c", 0.3838, 0.25, 0.4911]], "relaxed_in": "r²SCAN", "starting_structure": "a calculated one from the Alexandria database"}, "ground_state": {"method": "r²SCAN", "program": "dft", "energy_above_hull_meV_per_atom": 21, "magnetic_order": "none"}, "notes_on_the_results": {"notes": ["Among the atoms of Sc, Vzz lies along 2 different directions.", "At Y and Ru, a coarser mesh of k-points may change the gradient by up to a quarter, or by 0.04 × 10²¹ V/m² where it is small.", "Where the asymmetry is near 1, Vzz's sign and axis say little."]}, "run_times": {"this_property": ["r²SCAN single point with electric field gradients, 2 runs (16 atoms): 15 s (240 k-points) and 20 s (480 k-points) on 16 vCPUs (AMD EPYC)."]}}